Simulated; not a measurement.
{"formula": "C9H8Br2O", "space_group": "P2_1/c", "property": "band gap", "method": {"name": "HSE06, without phonons or spin–orbit coupling, but for the values that name the coupling", "program": "dft", "known_error": "In our tests on crystals of molecules or rare-gas atoms, HSE06's gap was 2 to 4.6 eV narrower than our G₀W₀'s and 3.8 narrower than one measured band gap, though 0.3 above one edge of absorption."}, "notes": ["HSE06's band edges were sought on its k-mesh, at points where the ground state's bands lie at or near their edges, and where its own levels pointed to a narrower gap. So a place that symmetry doesn't fix is usually taken from those bands, and is only rough.", "Coordinates of k are in the reciprocal axes of the conventional cell."], "structure": {"cell": {"a": 9.433, "b": 4.771, "c": 19.826, "beta": 95.39}, "sites": [["C", "4e", 0.0369, 0.0547, 0.4051], ["C", "4e", 0.105, 0.0084, 0.3383], ["C", "4e", 0.1572, 0.1704, 0.4542], ["C", "4e", 0.2214, 0.2254, 0.3419], ["C", "4e", 0.2526, 0.1847, 0.9085], ["C", "4e", 0.2943, 0.17, 0.79], ["C", "4e", 0.3598, 0.5099, 0.4249], ["C", "4e", 0.4018, 0.5261, 0.3054], ["C", "4e", 0.4336, 0.6099, 0.3723], ["H", "4e", -0.0154, 0.6307, 0.9225], ["H", "4e", -0.0039, 0.1657, 0.7425], ["H", "4e", 0.1217, 0.1941, 0.9935], ["H", "4e", 0.1533, 0.7017, 0.8422], ["H", "4e", 0.213, -0.0072, 0.48], ["H", "4e", 0.2677, 0.2361, 0.738], ["H", "4e", 0.3852, 0.5818, 0.4765], ["H", "4e", 0.46, 0.6125, 0.2656], ["O", "4e", 0.0114, 0.0213, 0.279], ["Br", "4e", 0.1198, 0.6671, 0.6092], ["Br", "4e", 0.4155, 0.1289, 0.6082]], "relaxed_in": "r²SCAN+rVV10", "starting_structure": "a measured one from the Crystallography Open Database"}, "values": {"band_gap_eV": 4.78, "gap_type": "indirect", "valence_top_at": "zone-boundary point k = (0.5, 0.5, 0)", "conduction_bottom_at": "Γ", "least_direct_gap_eV": 5.0, "least_direct_gap_at": "near k = (0.33, 0.45, −0.5)", "band_gap_with_spin_orbit_eV": 4.77}, "ground_state": {"method": "r²SCAN+rVV10", "program": "dft", "energy_above_hull_meV_per_atom": 174, "band_gap_eV": 3.99, "magnetic_order": "none"}, "notes_on_the_results": {"notes": ["The gap with spin–orbit coupling is HSE06's, less the 0.01 eV that the coupling takes from the gap in r²SCAN on this structure.", "The remaining notes are on the crystal's structure and ground state.", "Its volume ends 6% smaller than in the measured structure from which it began. The calculation leaves out thermal and zero-point expansion."]}, "run_times": {"this_property": ["HSE06 single point with band energies (80 atoms, 8 k-points, bands at 6 k-points): 60 s on 32 vCPUs (Intel Xeon).", "r²SCAN single point, 2 runs (80 atoms): 11 s (15 k-points) and 27 s (48 k-points) on 16 vCPUs (Intel Xeon).", "r²SCAN single point with band energies, 5 runs (80 atoms, 15 k-points): from 22 s (bands at 29 k-points) to 41 s (bands at 60 k-points) on 16 vCPUs (Intel Xeon), summing to 2.5 min.", "r²SCAN+SOC single point with band energies (80 atoms, 15 k-points, with a search for the band edges over many further k-points): 33 s on 16 vCPUs (Intel Xeon).", "Together these used 90 vCPU-minutes.", "Of these, the runs added for a study of the band edges with spin–orbit coupling (methods run: r²SCAN, r²SCAN+SOC) used 58 vCPU-minutes.", "A calculation may also rest on runs that weren't added for it."]}}